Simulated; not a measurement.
{"formula": "SrCa2Se3", "space_group": "P-3m1", "property": "self-trapping of a carrier as a small polaron", "of": {"carrier": "electron"}, "method": {"name": "r²SCAN+rVV10 supercell at one k-point, searched from several distortions in PBEsol, with the carrier's self-interaction avoided by taking its energy from an orbital of the distorted, neutral cell and its forces from a run with a twentieth of it", "program": "VASP 6.6.1, with our DFT code for the permittivities", "known_error": "In 34 cases in oxides and halides, of which only three were free holes, it agreed with measurement on whether a carrier traps itself."}, "notes": ["A starting distortion around a single atom was calculated for Ca and Sr, and for no other element.", "The remaining notes are on the crystal's structure and ground state.", "The gap in r²SCAN+rVV10 is typically 20 to 30% too narrow, by our tests."], "structure": {"cell": {"a": 4.255, "c": 10.437}, "sites": [["Sr", "1a", 0, 0, 0], ["Ca", "2d", "1/3", "2/3", 0.3388], ["Se", "1b", 0, 0, 0.5], ["Se", "2d", "1/3", "2/3", 0.8217]], "relaxed_in": "r²SCAN+rVV10", "starting_structure": "a calculated one from the Open Quantum Materials Database"}, "values": {"trapping_energy_eV": 0.0}, "ground_state": {"method": "r²SCAN+rVV10", "program": "our DFT code", "energy_above_hull_meV_per_atom": 9, "magnetic_order": "none"}, "notes_on_the_results": {"notes": ["The supercell has 54 atoms, and its images lie 12.8 Å apart. In that cell, at one mean-value k-point, away from Γ, VASP relaxed three starting distortions with PBEsol, in which none bound the electron, and then the likeliest of them with r²SCAN+rVV10. In r²SCAN+rVV10, at that k-point, the undistorted cell's lowest empty orbital is 56% on Ca, 28% on Sr and 16% on Se, counting only what lies within spheres about the atoms, which would miss much of it if it is s-like.", "No self-trapped electron was found. From the likeliest starting structure it spread too far to count as localised in both functionals, even when the forces that it exerts on the atoms were artificially increased. So the trapping energy is given as 0. A large polaron, wider than the cell, isn't ruled out."]}, "run_times": {"this_property": ["Our DFT code, r²SCAN single point, 2 runs (6 atoms): 6 s (81 k-points) and 8 s (243 k-points) on 4 vCPUs (AMD EPYC).", "Our DFT code, r²SCAN single point with band energies, 2 runs (6 atoms, 81 k-points): 7 s (bands at 11 k-points) and 13 s (bands at 58 k-points) on 4 vCPUs (AMD EPYC).", "Our DFT code, r²SCAN DFPT Γ-point phonons, permittivity and Born charges with their ground state (6 atoms, 81 k-points, further k-points of its own for the field's response): 14 s on 16 vCPUs (AMD EPYC)."]}}